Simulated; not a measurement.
{"formula": "Cs2KFeF6", "space_group": "Fm-3m", "property": "surface energy and band edges", "of": {"face": "(1 0 0)", "termination": "half a plane of Cs, with F at 0.31 Å beneath it as cut"}, "method": {"name": "r²SCAN+U (U = 2.5 eV on Fe) on a slab, with HSE06 for the band edges that are marked so", "program": "dft", "known_error": "Magnets with a gap are untested, and on ten faces of other crystals ionisation energies were on average 0.8 eV too low in r²SCAN and 0.4 eV off in HSE06, and up to 1.7 and 1.1 too low. No slab in those tests had a U."}, "notes": ["The slab was started in the crystal's magnetic order, and no other was tried at the face.", "The band edges are the crystal's own, and leave out the face's states in the gap.", "The moments are sizes, for each element's outermost atoms, however deep those lie. Each is within a sphere whose radius is about 0.4 of its atom's shortest bond, so a change in that bond at the face changes the value by that alone.", "The cut leaves half of one plane on each side, and a face that ends in a whole plane can have very different values.", "The cut breaks 29.3 Cs–F (3.21 Å) and 4.9 K–F (2.57 Å) bonds per nm², for the two new faces together.", "With a U, the d or f electrons at a face may have several states, and no other was sought.", "The slab is bare and stoichiometric. A learned potential (PET-OMat) chose its cut and starting positions, from which r²SCAN+U relaxed it, with its middle held. A reconstruction may have been missed.", "The remaining notes are on the crystal's structure and ground state.", "In our tests on five chlorides and bromides, the gap in r²SCAN with a U was up to 1.5 eV too narrow. We have tested no fluoride, whose gap may be several eV too narrow.", "r²SCAN+U can choose the wrong magnetic order, or give one to a crystal that really has none."], "caution": "The crystal's structure or ground state is in some doubt; see the notes after the results.", "structure": {"cell": {"a": 9.044}, "sites": [["Cs", "8c", 0.25, 0.25, 0.25], ["K", "4a", 0, 0, 0], ["Fe", "4b", 0.5, 0.5, 0.5], ["F", "24e", 0.2844, 0, 0]], "relaxed_in": "r²SCAN+U (U = 2.5 eV on Fe)", "starting_structure": "a calculated one from the Materials Project", "slab": {"atoms": 50, "thickness_A": 22.6, "surface_cell": {"a": 6.4, "b": 6.4, "gamma": 90.0}}}, "values": {"surface_energy_J_per_m2": 0.43, "ionisation_energy_eV": 5.78, "electron_affinity_eV": 1.8, "ionisation_energy_hse06_eV": 6.73, "electron_affinity_hse06_eV": 1.41, "gap_at_face_eV": 3.8, "filled_surface_states_above_valence_top_eV": 0.18, "tensile_surface_stress_averaged_over_directions_N_per_m": 0.3, "outer_atoms_move_out_from_slab_middle_A": {"Cs": -0.3}, "moment_within_spheres_of_topmost_atoms_μB": {"Fe": 4.06}, "their_moment_within_spheres_in_the_crystal_μB": {"Fe": 4.1}}, "ground_state": {"method": "r²SCAN+U", "program": "dft", "energy_above_hull_meV_per_atom": 0, "magnetic_order": "ferromagnetic", "kind_of_order_is_decided_in_this_method": false}, "notes_on_the_results": {"notes": ["Another cut of this face gives 0.4 J/m², as the mean of its two sides.", "The remaining notes are on the crystal's structure and ground state.", "The magnetic order is undecided, since the lowest states are too close to rank with confidence.", "The gap depends on the order: in r²SCAN+U and on the same k-points, another state, with opposed spins and no net moment, has a gap that is 0.09 eV wider."]}, "run_times": {"this_property": ["The learned potential PET-OMat, first guess at the structure, which DFT may not use (10 atoms): 9 s on 4 vCPUs (AMD EPYC).", "The learned potential PET-OMat, screening and relaxations of candidate slabs, 3 runs (at most 96 atoms): from 48 s (1 face) to 2.4 min (7 faces) on 16 vCPUs (AMD EPYC), summing to 5.1 min.", "r²SCAN+U single point, 10 runs (spin-polarised, cell with vacuum): from 24 s (30 atoms, 16 k-points) to 64 s (60 atoms, 8 k-points) on 16 vCPUs (AMD EPYC), summing to 6.5 min.", "r²SCAN+U single point, 6 runs (spin-polarised): from 17 s (10 atoms, 96 k-points) to 50 s (40 atoms, 4 k-points, cell with vacuum) on 4 vCPUs (AMD EPYC), summing to 3.1 min.", "r²SCAN+U relaxation in a fixed cell, 8 runs (spin-polarised, cell with vacuum): from 19 s (30 atoms, 9 k-points, 4 steps) to 61 s (60 atoms, 6 k-points, 5 steps) on 16 vCPUs (AMD EPYC), summing to 5.3 min.", "r²SCAN+U single point with band energies, 4 runs (spin-polarised, cell with vacuum): from 74 s (50 atoms, 16 k-points, bands at 10 k-points) to 1.9 min (60 atoms, 12 k-points, bands at 14 k-points) on 16 vCPUs (AMD EPYC), summing to 6.1 min.", "r²SCAN+U single point with band energies, 2 runs (10 atoms, bands at 1 k-point, spin-polarised): 7 s (3×3×3 k-mesh) and 9 s (4×4×4 k-mesh) on 4 vCPUs (AMD EPYC).", "HSE06 single point with band energies (10 atoms, 3×3×3 k-mesh, bands at 3 k-points, spin-polarised): 12 s on 16 vCPUs (AMD EPYC).", "HSE06 single point, 4 runs (4 k-points, spin-polarised, cell with vacuum): from 53 s (30 atoms) to 2.0 min (40 atoms) on 16 vCPUs (AMD EPYC), summing to 5.3 min.", "Together these used 7.9 vCPU-hours.", "These runs were for 4 cuts of its faces together."]}}